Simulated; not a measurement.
{"material": "amorphous Al₀.₉Nb₀.₁O₁.₆ on GaN", "family": "amorphous insulators on GaN and silicon carbide", "design": {"channel": "GaN", "host": "Al", "guest": "Nb", "share": 0.1, "nitrogen": 0}, "what": "one periodic stack of amorphous Al₀.₉Nb₀.₁O₁.₆ and GaN(0001), with two interfaces", "formula": "Al43Ga120Nb5H18N120O86", "method": "Quenched from the melt with the learned potential PET-MAD, and partly relaxed in r²SCAN with the channel's inner planes held. The barriers use this stack's line-up, HSE06 edges for the channel, and dielectric-dependent PBE0 edges for the vibrating glass. The channel is two mirrored halves, whose backs are capped with hydrogen and face each other across a gap.", "check_against_measurements": {"summary": "Barriers for holes were compared with 18 photoemission values from three groups, mostly of simple oxides on GaN. A change of insulator within one group's values was 0.63 eV off, against 1.03 eV for predicting no change, but among the metal oxides alone it was hardly better than predicting no change. Barriers for electrons failed the same check (1.6 eV off, no better than no change), and oxynitrides, the interface's own dipole and the other properties are unchecked.", "properties": {"barrier for holes": {"bar": "missed, with an error in a change of 0.63 eV, where 0.5 was allowed and predicting no change gives 1.03", "least_change_taken_as_resolved": "0.65 eV"}}, "failed": {"barrier for electrons": "an error in a change of 1.63 eV, against a bar of 0.50 and 1.60 for predicting no change"}}, "known_limit": "Against 12 measured cases on GaN and SiC, ten of this method's conduction edges were within about 0.8 eV, as often high as low. MgO's was about 3 eV too low, and that of an oxide of Al and Ti 1.5 eV too high. So a change in the barrier for electrons between insulators was no better than predicting none.", "caveats": ["By our own rule, a cell is partly crystallised if its cations' strongest Bragg peak is over half a perfect crystal's. Glassy ones have 0.15 to 0.4 of it, and some lie between.", "The hybrid's gaps of these glasses can miss those of real films by about 2 eV either way. Silica's is 9.9 eV against a measured 8.9 (Afanas'ev and Stesmans, 2000), and MgO's barriers on GaN are 2.3 eV for holes and 0.1 for electrons, against a measured 1.2 and 2.8 (Supardan and colleagues, 2019)."], "against_photoemission": "This very pair wasn't compared. In the check's Al₂O₃ on GaN, the insulator's conduction edge over the channel's valence edge is 0.13 eV above the median of 3 series of measurements (whose values span 0.8 eV), and the barrier for holes is within 0.1 eV of the median of 2 series of measurements (whose values span 0.8 eV). This design may miss by another amount.", "quench_ps": 13.8, "partly_crystallised": false, "strongest_bragg_peak_of_the_cations": 0.19, "barriers_ev": {"electrons": 2.219, "holes": 1.551}, "r2scan_gap_at_one_k_point_ev": 1.938, "largest_force_left_ev_angstrom": 0.089, "structure_from_learned_potential": {"lattice_angstrom": [[9.567, 5.524, 0.0], [-9.567, 5.524, 0.0], [0.0, 0.0, 45.678]], "sites_fractional": [["Ga", 0.0016, 0.4979, 0.6136], ["Ga", 0.1592, 0.8284, 0.6123], ["Ga", 0.0028, 0.0018, 0.6149], ["Ga", 0.1617, 0.327, 0.6142], ["Ga", 0.3332, 0.6709, 0.6134], ["Ga", 0.3303, 0.1682, 0.6159], ["Ga", 0.4947, 0.4957, 0.6122], ["Ga", 0.6585, 0.8258, 0.6126], ["Ga", 0.4972, 0.0023, 0.6116], ["Ga", 0.6645, 0.3316, 0.617], ["Ga", 0.8271, 0.667, 0.6122], ["Ga", 0.8324, 0.1683, 0.6124], ["N", 0.1642, 0.6648, 0.5991], ["N", 0.3265, 0.9992, 0.6012], ["N", 0.1656, 0.1653, 0.5995], ["N", 0.327, 0.4986, 0.6013], ["N", 0.4973, 0.8353, 0.5984], ["N", 0.4991, 0.3291, 0.6004], ["N", 0.6608, 0.6618, 0.5981], ["N", 0.8311, 0.997, 0.6022], ["N", 0.6657, 0.1691, 0.5994], ["N", 0.8325, 0.4991, 0.6023], ["N", 0.9951, 0.8333, 0.5993], ["N", 0.9997, 0.3326, 0.5991], ["Ga", 0.1664, 0.6662, 0.5568], ["Ga", 0.3322, 0.0006, 0.5576], ["Ga", 0.1669, 0.1664, 0.5573], ["Ga", 0.3321, 0.4998, 0.5576], ["Ga", 0.4996, 0.8334, 0.5565], ["Ga", 0.5002, 0.332, 0.5578], ["Ga", 0.6659, 0.666, 0.5563], ["Ga", 0.8335, 0.9995, 0.5579], ["Ga", 0.6668, 0.1678, 0.5571], ["Ga", 0.8328, 0.4991, 0.5581], ["Ga", 0.9994, 0.8337, 0.5569], ["Ga", 0.0006, 0.3336, 0.5569], ["N", 0.0, 0.5, 0.5434], ["N", 0.1667, 0.8333, 0.5434], ["N", 0.0, 0.0, 0.5434], ["N", 0.1667, 0.3333, 0.5434], ["N", 0.3333, 0.6667, 0.5434], ["N", 0.3333, 0.1667, 0.5434], ["N", 0.5, 0.5, 0.5434], ["N", 0.6667, 0.8333, 0.5434], ["N", 0.5, 0.0, 0.5434], ["N", 0.6667, 0.3333, 0.5434], ["N", 0.8333, 0.6667, 0.5434], ["N", 0.8333, 0.1667, 0.5434], ["Ga", 0.0, 0.5, 0.5005], ["Ga", 0.1667, 0.8333, 0.5005], ["Ga", 0.0, 0.0, 0.5005], ["Ga", 0.1667, 0.3333, 0.5005], ["Ga", 0.3333, 0.6667, 0.5005], ["Ga", 0.3333, 0.1667, 0.5005], ["Ga", 0.5, 0.5, 0.5005], ["Ga", 0.6667, 0.8333, 0.5005], ["Ga", 0.5, 0.0, 0.5005], ["Ga", 0.6667, 0.3333, 0.5005], ["Ga", 0.8333, 0.6667, 0.5005], ["Ga", 0.8333, 0.1667, 0.5005], ["N", 0.1667, 0.6667, 0.4865], ["N", 0.3333, 1.0, 0.4865], ["N", 0.1667, 0.1667, 0.4865], ["N", 0.3333, 0.5, 0.4865], ["N", 0.5, 0.8333, 0.4865], ["N", 0.5, 0.3333, 0.4865], ["N", 0.6667, 0.6667, 0.4865], ["N", 0.8333, 1.0, 0.4865], ["N", 0.6667, 0.1667, 0.4865], ["N", 0.8333, 0.5, 0.4865], ["N", 0.0, 0.8333, 0.4865], ["N", 1.0, 0.3333, 0.4865], ["Ga", 0.1667, 0.6667, 0.4437], ["Ga", 0.3333, 1.0, 0.4437], ["Ga", 0.1667, 0.1667, 0.4437], ["Ga", 0.3333, 0.5, 0.4437], ["Ga", 0.5, 0.8333, 0.4437], ["Ga", 0.5, 0.3333, 0.4437], ["Ga", 0.6667, 0.6667, 0.4437], ["Ga", 0.8333, 1.0, 0.4437], ["Ga", 0.6667, 0.1667, 0.4437], ["Ga", 0.8333, 0.5, 0.4437], ["Ga", 0.0, 0.8333, 0.4437], ["Ga", 1.0, 0.3333, 0.4437], ["N", 0.0, 0.5, 0.4297], ["N", 0.1667, 0.8333, 0.4297], ["N", 0.0, 0.0, 0.4297], ["N", 0.1667, 0.3333, 0.4297], ["N", 0.3333, 0.6667, 0.4297], ["N", 0.3333, 0.1667, 0.4297], ["N", 0.5, 0.5, 0.4297], ["N", 0.6667, 0.8333, 0.4297], ["N", 0.5, 0.0, 0.4297], ["N", 0.6667, 0.3333, 0.4297], ["N", 0.8333, 0.6667, 0.4297], ["N", 0.8333, 0.1667, 0.4297], ["Ga", 0.0, 0.5, 0.3868], ["Ga", 0.1667, 0.8333, 0.3868], ["Ga", 0.0, 0.0, 0.3868], ["Ga", 0.1667, 0.3333, 0.3868], ["Ga", 0.3333, 0.6667, 0.3868], ["Ga", 0.3333, 0.1667, 0.3868], ["Ga", 0.5, 0.5, 0.3868], ["Ga", 0.6667, 0.8333, 0.3868], ["Ga", 0.5, 0.0, 0.3868], ["Ga", 0.6667, 0.3333, 0.3868], ["Ga", 0.8333, 0.6667, 0.3868], ["Ga", 0.8333, 0.1667, 0.3868], ["N", 0.1667, 0.6667, 0.3728], ["N", 0.3333, 1.0, 0.3728], ["N", 0.1667, 0.1667, 0.3728], ["N", 0.3333, 0.5, 0.3728], ["N", 0.5, 0.8333, 0.3728], ["N", 0.5, 0.3333, 0.3728], ["N", 0.6667, 0.6667, 0.3728], ["N", 0.8333, 1.0, 0.3728], ["N", 0.6667, 0.1667, 0.3728], ["N", 0.8333, 0.5, 0.3728], ["N", 0.0, 0.8333, 0.3728], ["N", 1.0, 0.3333, 0.3728], ["H", 0.3333, 1.0, 0.3505], ["H", 0.1667, 0.1667, 0.3505], ["H", 0.3333, 0.5, 0.3505], ["H", 0.5, 0.8333, 0.3505], ["H", 0.6667, 0.6667, 0.3505], ["H", 0.6667, 0.1667, 0.3505], ["H", 0.8333, 0.5, 0.3505], ["H", 0.0, 0.8333, 0.3505], ["H", 1.0, 0.3333, 0.3505], ["Ga", 0.0083, 0.5084, 0.0019], ["Ga", 0.1691, 0.8379, 0.0029], ["Ga", 0.0023, 0.003, 0.9981], ["Ga", 0.1672, 0.3373, 0.9982], ["Ga", 0.3405, 0.6734, 0.9988], ["Ga", 0.3344, 0.1686, 0.9983], ["Ga", 0.4995, 0.5041, 0.0002], ["Ga", 0.6705, 0.8375, 0.9989], ["Ga", 0.4991, 0.0026, 0.0007], ["Ga", 0.6675, 0.3398, 0.9987], ["Ga", 0.8337, 0.6698, 0.9999], ["Ga", 0.8368, 0.1742, 0.9981], ["N", 0.1748, 0.672, 0.0154], ["N", 0.3356, 0.0061, 0.015], ["N", 0.1687, 0.1696, 0.0126], ["N", 0.3334, 0.5037, 0.0136], ["N", 0.5061, 0.8396, 0.0139], ["N", 0.5, 0.3364, 0.0135], ["N", 0.668, 0.671, 0.0145], ["N", 0.835, 0.0064, 0.0127], ["N", 0.6688, 0.173, 0.0128], ["N", 0.8358, 0.5034, 0.013], ["N", 0.9992, 0.8348, 0.0145], ["N", 0.0004, 0.3369, 0.0144], ["Ga", 0.1685, 0.6672, 0.0574], ["Ga", 0.3341, 0.0015, 0.0571], ["Ga", 0.1671, 0.167, 0.0557], ["Ga", 0.3329, 0.5003, 0.0562], ["Ga", 0.501, 0.8338, 0.0565], ["Ga", 0.4997, 0.3334, 0.0563], ["Ga", 0.6667, 0.6674, 0.0567], ["Ga", 0.8336, 0.001, 0.0558], ["Ga", 0.6678, 0.168, 0.056], ["Ga", 0.8334, 0.5004, 0.0564], ["Ga", 0.9993, 0.8336, 0.0568], ["Ga", 0.0001, 0.3331, 0.0566], ["N", 0.0, 0.5, 0.0709], ["N", 0.1667, 0.8333, 0.0709], ["N", 0.0, 0.0, 0.0709], ["N", 0.1667, 0.3333, 0.0709], ["N", 0.3333, 0.6667, 0.0709], ["N", 0.3333, 0.1667, 0.0709], ["N", 0.5, 0.5, 0.0709], ["N", 0.6667, 0.8333, 0.0709], ["N", 0.5, 0.0, 0.0709], ["N", 0.6667, 0.3333, 0.0709], ["N", 0.8333, 0.6667, 0.0709], ["N", 0.8333, 0.1667, 0.0709], ["Ga", 0.0, 0.5, 0.1137], ["Ga", 0.1667, 0.8333, 0.1137], ["Ga", 0.0, 0.0, 0.1137], ["Ga", 0.1667, 0.3333, 0.1137], ["Ga", 0.3333, 0.6667, 0.1137], ["Ga", 0.3333, 0.1667, 0.1137], ["Ga", 0.5, 0.5, 0.1137], ["Ga", 0.6667, 0.8333, 0.1137], ["Ga", 0.5, 0.0, 0.1137], ["Ga", 0.6667, 0.3333, 0.1137], ["Ga", 0.8333, 0.6667, 0.1137], ["Ga", 0.8333, 0.1667, 0.1137], ["N", 0.1667, 0.6667, 0.1277], ["N", 0.3333, 1.0, 0.1277], ["N", 0.1667, 0.1667, 0.1277], ["N", 0.3333, 0.5, 0.1277], ["N", 0.5, 0.8333, 0.1277], ["N", 0.5, 0.3333, 0.1277], ["N", 0.6667, 0.6667, 0.1277], ["N", 0.8333, 1.0, 0.1277], ["N", 0.6667, 0.1667, 0.1277], ["N", 0.8333, 0.5, 0.1277], ["N", 0.0, 0.8333, 0.1277], ["N", 1.0, 0.3333, 0.1277], ["Ga", 0.1667, 0.6667, 0.1706], ["Ga", 0.3333, 1.0, 0.1706], ["Ga", 0.1667, 0.1667, 0.1706], ["Ga", 0.3333, 0.5, 0.1706], ["Ga", 0.5, 0.8333, 0.1706], ["Ga", 0.5, 0.3333, 0.1706], ["Ga", 0.6667, 0.6667, 0.1706], ["Ga", 0.8333, 1.0, 0.1706], ["Ga", 0.6667, 0.1667, 0.1706], ["Ga", 0.8333, 0.5, 0.1706], ["Ga", 0.0, 0.8333, 0.1706], ["Ga", 1.0, 0.3333, 0.1706], ["N", 0.0, 0.5, 0.1846], ["N", 0.1667, 0.8333, 0.1846], ["N", 0.0, 0.0, 0.1846], ["N", 0.1667, 0.3333, 0.1846], ["N", 0.3333, 0.6667, 0.1846], ["N", 0.3333, 0.1667, 0.1846], ["N", 0.5, 0.5, 0.1846], ["N", 0.6667, 0.8333, 0.1846], ["N", 0.5, 0.0, 0.1846], ["N", 0.6667, 0.3333, 0.1846], ["N", 0.8333, 0.6667, 0.1846], ["N", 0.8333, 0.1667, 0.1846], ["Ga", 0.0, 0.5, 0.2274], ["Ga", 0.1667, 0.8333, 0.2274], ["Ga", 0.0, 0.0, 0.2274], ["Ga", 0.1667, 0.3333, 0.2274], ["Ga", 0.3333, 0.6667, 0.2274], ["Ga", 0.3333, 0.1667, 0.2274], ["Ga", 0.5, 0.5, 0.2274], ["Ga", 0.6667, 0.8333, 0.2274], ["Ga", 0.5, 0.0, 0.2274], ["Ga", 0.6667, 0.3333, 0.2274], ["Ga", 0.8333, 0.6667, 0.2274], ["Ga", 0.8333, 0.1667, 0.2274], ["N", 0.1667, 0.6667, 0.2414], ["N", 0.3333, 1.0, 0.2414], ["N", 0.1667, 0.1667, 0.2414], ["N", 0.3333, 0.5, 0.2414], ["N", 0.5, 0.8333, 0.2414], ["N", 0.5, 0.3333, 0.2414], ["N", 0.6667, 0.6667, 0.2414], ["N", 0.8333, 1.0, 0.2414], ["N", 0.6667, 0.1667, 0.2414], ["N", 0.8333, 0.5, 0.2414], ["N", 0.0, 0.8333, 0.2414], ["N", 1.0, 0.3333, 0.2414], ["H", 0.3333, 1.0, 0.2638], ["H", 0.1667, 0.1667, 0.2638], ["H", 0.3333, 0.5, 0.2638], ["H", 0.5, 0.8333, 0.2638], ["H", 0.6667, 0.6667, 0.2638], ["H", 0.6667, 0.1667, 0.2638], ["H", 0.8333, 0.5, 0.2638], ["H", 0.0, 0.8333, 0.2638], ["H", 1.0, 0.3333, 0.2638], ["O", 0.0833, 0.9704, 0.8079], ["O", 0.462, 0.8201, 0.706], ["O", 0.075, 0.8146, 0.7534], ["O", 0.512, 0.5244, 0.9602], ["Al", 0.8393, 0.8295, 0.945], ["Al", 0.433, 0.3856, 0.785], ["Al", 0.6549, 0.5129, 0.9405], ["O", 0.6059, 0.0251, 0.7911], ["Al", 0.2571, 0.1028, 0.7994], ["Al", 0.6432, 0.6461, 0.6694], ["Al", 0.393, 0.1484, 0.7338], ["O", 0.8538, 0.4891, 0.7099], ["Al", 0.6757, 0.1346, 0.6704], ["Al", 0.9365, 0.126, 0.8674], ["Al", 0.645, 0.8768, 0.7135], ["O", 0.9358, 0.5394, 0.859], ["O", 0.0067, 0.5497, 0.7543], ["Al", 0.2727, 0.924, 0.8787], ["O", 0.8288, 0.4442, 0.8031], ["O", 0.0009, 0.3267, 0.708], ["Al", 0.9101, 0.8558, 0.8289], ["O", 0.6559, 0.7304, 0.7037], ["O", 0.8407, 0.2135, 0.6519], ["Al", 0.0593, 0.9357, 0.7295], ["Al", 0.6817, 0.3696, 0.6953], ["Al", 0.299, 0.4042, 0.7305], ["Nb", 0.7404, 0.4992, 0.8291], ["O", 0.3572, 0.5031, 0.7893], ["O", 0.3544, 0.1623, 0.9578], ["O", 0.6019, 0.6145, 0.9136], ["Al", 0.9491, 0.6573, 0.7323], ["O", 0.9513, 0.1477, 0.785], ["O", 0.2631, 0.2639, 0.8062], ["Al", 0.7968, 0.1777, 0.9204], ["O", 0.0461, 0.5264, 0.9614], ["O", 0.701, 0.2173, 0.705], ["Al", 0.5262, 0.1817, 0.9413], ["O", 0.0328, 0.6683, 0.9115], ["O", 0.0253, 0.103, 0.707], ["O", 0.9508, 0.9763, 0.8583], ["Al", 0.3088, 0.7199, 0.7266], ["Al", 0.6735, 0.1345, 0.7394], ["O", 0.3664, 0.5636, 0.866], ["O", 0.7359, 0.0132, 0.7386], ["Al", 0.3463, 0.6861, 0.8867], ["Al", 0.1612, 0.6684, 0.6687], ["O", 0.3226, 0.8739, 0.9131], ["Al", 0.629, 0.5957, 0.7303], ["O", 0.0957, 0.6854, 0.8104], ["O", 0.8561, 0.2166, 0.9579], ["O", 0.8877, 0.734, 0.7998], ["O", 0.2269, 0.0583, 0.718], ["O", 0.6448, 0.3506, 0.9572], ["Al", 0.4839, 0.2302, 0.8703], ["O", 0.0793, 0.4234, 0.8022], ["O", 0.3782, 0.7812, 0.7638], ["O", 0.9261, 0.9485, 0.7507], ["O", 0.3208, 0.1999, 0.6555], ["O", 0.4692, 0.4519, 0.7455], ["Al", 0.504, 0.8483, 0.6671], ["Al", 0.929, 0.4063, 0.7302], ["Al", 0.9025, 0.5033, 0.897], ["O", 0.1511, 0.2941, 0.753], ["Nb", 0.2771, 0.3729, 0.8739], ["O", 0.6275, 0.5037, 0.6954], ["O", 0.5042, 0.4888, 0.652], ["O", 0.3279, 0.7212, 0.6528], ["O", 0.7522, 0.5133, 0.9061], ["O", 0.8046, 0.6611, 0.9592], ["O", 0.7794, 0.8826, 0.8062], ["O", 0.1009, 0.7731, 0.6514], ["O", 0.3947, 0.061, 0.8577], ["Al", 0.4325, 0.9528, 0.7775], ["O", 0.2606, 0.3072, 0.9113], ["O", 0.1876, 0.023, 0.9013], ["Al", 0.1769, 0.3525, 0.793], ["O", 0.9153, 0.3627, 0.9124], ["O", 0.2677, 0.7573, 0.8632], ["O", 0.3918, 0.3152, 0.8584], ["O", 0.6475, 0.3491, 0.8536], ["O", 0.1119, 0.2732, 0.6535], ["Al", 0.0012, 0.327, 0.6695], ["O", 0.4953, 0.2585, 0.7053], ["Al", 0.9819, 0.8203, 0.6671], ["O", 0.3786, 0.7065, 0.9587], ["Al", 0.0958, 0.6865, 0.8496], ["O", 0.2908, 0.9588, 0.7923], ["O", 0.1635, 0.6837, 0.7061], ["O", 0.677, 0.8232, 0.957], ["Al", 0.0234, 0.9178, 0.8863], ["O", 0.9745, 0.7949, 0.7041], ["O", 0.097, 0.2728, 0.8583], ["Al", 0.7419, 0.6577, 0.8903], ["O", 0.2178, 0.5753, 0.9122], ["O", 0.3244, 0.5724, 0.7339], ["O", 0.2907, 0.3301, 0.6968], ["O", 0.3822, 0.2094, 0.7697], ["O", 0.7912, 0.6498, 0.747], ["O", 0.5914, 0.4674, 0.8047], ["Al", 0.022, 0.3693, 0.9449], ["O", 0.7805, 0.6812, 0.852], ["Al", 0.092, 0.8254, 0.7919], ["Al", 0.7982, 0.7834, 0.7722], ["Nb", 0.1736, 0.6947, 0.9365], ["O", 0.8134, 0.7057, 0.652], ["O", 0.089, 0.8374, 0.8616], ["O", 0.1753, 0.8186, 0.9638], ["Nb", 0.9559, 0.1458, 0.7406], ["O", 0.4996, 0.0214, 0.9607], ["O", 0.0492, 0.4959, 0.6542], ["O", 0.8719, 0.0992, 0.9017], ["O", 0.6599, 0.3071, 0.6573], ["O", 0.5868, 0.7582, 0.6495], ["Al", 0.4429, 0.3468, 0.6788], ["O", 0.8726, 0.8153, 0.9071], ["O", 0.4638, 0.2279, 0.909], ["Nb", 0.7804, 0.0547, 0.8045], ["O", 0.491, 0.0632, 0.7451], ["O", 0.0432, 0.9948, 0.6552], ["O", 0.682, 0.9802, 0.6818], ["Al", 0.4322, 0.6493, 0.7669], ["O", 0.8416, 0.2579, 0.7531], ["O", 0.6171, 0.1071, 0.9158], ["O", 0.6143, 0.7257, 0.7593], ["O", 0.9824, 0.9711, 0.9594], ["O", 0.5015, 0.7884, 0.9093], ["O", 0.1476, 0.3398, 0.9593], ["Al", 0.0049, 0.5181, 0.7927], ["Al", 0.1614, 0.1643, 0.677], ["Al", 0.4928, 0.9277, 0.9277], ["O", 0.8119, 0.1191, 0.8411], ["Al", 0.2891, 0.1729, 0.9232], ["Al", 0.5175, 0.6785, 0.9396], ["O", 0.5168, 0.0065, 0.6516]]}, "structure_after_r2scan": {"lattice_angstrom": [[9.567, 5.524, 0.0], [-9.567, 5.524, 0.0], [0.0, 0.0, 45.678]], "sites_fractional": [["Ga", 0.0028, 0.4966, 0.6137], ["Ga", 0.1607, 0.8264, 0.6132], ["Ga", 0.0033, 0.9987, 0.6155], ["Ga", 0.163, 0.3249, 0.6139], ["Ga", 0.3335, 0.668, 0.6136], ["Ga", 0.3315, 0.1652, 0.6167], ["Ga", 0.4962, 0.4926, 0.6139], ["Ga", 0.6596, 0.8211, 0.6136], ["Ga", 0.4985, 0.999, 0.6121], ["Ga", 0.6646, 0.3281, 0.6179], ["Ga", 0.829, 0.6646, 0.6134], ["Ga", 0.8338, 0.1663, 0.6125], ["N", 0.1654, 0.6636, 0.5992], ["N", 0.328, 0.9968, 0.6016], ["N", 0.1666, 0.1624, 0.5999], ["N", 0.3295, 0.4967, 0.6016], ["N", 0.4993, 0.8321, 0.5989], ["N", 0.4996, 0.3264, 0.6009], ["N", 0.6625, 0.6584, 0.5988], ["N", 0.8316, 0.9941, 0.6024], ["N", 0.6665, 0.1668, 0.5997], ["N", 0.8327, 0.4964, 0.6027], ["N", 0.9965, 0.8306, 0.5998], ["N", 0.0011, 0.3312, 0.5991], ["Ga", 0.1666, 0.6664, 0.5569], ["Ga", 0.3323, 0.0003, 0.5579], ["Ga", 0.1671, 0.166, 0.5575], ["Ga", 0.3328, 0.4996, 0.5579], ["Ga", 0.5, 0.8332, 0.5568], ["Ga", 0.5002, 0.3318, 0.5582], ["Ga", 0.6661, 0.6654, 0.5568], ["Ga", 0.8334, 0.9989, 0.5581], ["Ga", 0.6667, 0.1677, 0.5574], ["Ga", 0.8325, 0.4988, 0.5584], ["Ga", 0.9994, 0.8333, 0.5573], ["Ga", 0.0007, 0.3335, 0.5569], ["N", 0.0, 0.5, 0.5434], ["N", 0.1667, 0.8333, 0.5434], ["N", 0.0, 0.0, 0.5434], ["N", 0.1667, 0.3333, 0.5434], ["N", 0.3333, 0.6667, 0.5434], ["N", 0.3333, 0.1667, 0.5434], ["N", 0.5, 0.5, 0.5434], ["N", 0.6667, 0.8333, 0.5434], ["N", 0.5, 0.0, 0.5434], ["N", 0.6667, 0.3333, 0.5434], ["N", 0.8333, 0.6667, 0.5434], ["N", 0.8333, 0.1667, 0.5434], ["Ga", 0.0, 0.5, 0.5005], ["Ga", 0.1667, 0.8333, 0.5005], ["Ga", 0.0, 0.0, 0.5005], ["Ga", 0.1667, 0.3333, 0.5005], ["Ga", 0.3333, 0.6667, 0.5005], ["Ga", 0.3333, 0.1667, 0.5005], ["Ga", 0.5, 0.5, 0.5005], ["Ga", 0.6667, 0.8333, 0.5005], ["Ga", 0.5, 0.0, 0.5005], ["Ga", 0.6667, 0.3333, 0.5005], ["Ga", 0.8333, 0.6667, 0.5005], ["Ga", 0.8333, 0.1667, 0.5005], ["N", 0.1667, 0.6667, 0.4865], ["N", 0.3333, 1.0, 0.4865], ["N", 0.1667, 0.1667, 0.4865], ["N", 0.3333, 0.5, 0.4865], ["N", 0.5, 0.8333, 0.4865], ["N", 0.5, 0.3333, 0.4865], ["N", 0.6667, 0.6667, 0.4865], ["N", 0.8333, 1.0, 0.4865], ["N", 0.6667, 0.1667, 0.4865], ["N", 0.8333, 0.5, 0.4865], ["N", 0.0, 0.8333, 0.4865], ["N", 1.0, 0.3333, 0.4865], ["Ga", 0.1667, 0.6667, 0.4437], ["Ga", 0.3333, 1.0, 0.4437], ["Ga", 0.1667, 0.1667, 0.4437], ["Ga", 0.3333, 0.5, 0.4437], ["Ga", 0.5, 0.8333, 0.4437], ["Ga", 0.5, 0.3333, 0.4437], ["Ga", 0.6667, 0.6667, 0.4437], ["Ga", 0.8333, 1.0, 0.4437], ["Ga", 0.6667, 0.1667, 0.4437], ["Ga", 0.8333, 0.5, 0.4437], ["Ga", 0.0, 0.8333, 0.4437], ["Ga", 1.0, 0.3333, 0.4437], ["N", 0.0, 0.5, 0.4297], ["N", 0.1667, 0.8333, 0.4297], ["N", 0.0, 0.0, 0.4297], ["N", 0.1667, 0.3333, 0.4297], ["N", 0.3333, 0.6667, 0.4297], ["N", 0.3333, 0.1667, 0.4297], ["N", 0.5, 0.5, 0.4297], ["N", 0.6667, 0.8333, 0.4297], ["N", 0.5, 0.0, 0.4297], ["N", 0.6667, 0.3333, 0.4297], ["N", 0.8333, 0.6667, 0.4297], ["N", 0.8333, 0.1667, 0.4297], ["Ga", 0.0, 0.5, 0.3868], ["Ga", 0.1667, 0.8333, 0.3868], ["Ga", 0.0, 0.0, 0.3868], ["Ga", 0.1667, 0.3333, 0.3868], ["Ga", 0.3333, 0.6667, 0.3868], ["Ga", 0.3333, 0.1667, 0.3868], ["Ga", 0.5, 0.5, 0.3868], ["Ga", 0.6667, 0.8333, 0.3868], ["Ga", 0.5, 0.0, 0.3868], ["Ga", 0.6667, 0.3333, 0.3868], ["Ga", 0.8333, 0.6667, 0.3868], ["Ga", 0.8333, 0.1667, 0.3868], ["N", 0.1667, 0.6667, 0.3728], ["N", 0.3333, 1.0, 0.3728], ["N", 0.1667, 0.1667, 0.3728], ["N", 0.3333, 0.5, 0.3728], ["N", 0.5, 0.8333, 0.3728], ["N", 0.5, 0.3333, 0.3728], ["N", 0.6667, 0.6667, 0.3728], ["N", 0.8333, 1.0, 0.3728], ["N", 0.6667, 0.1667, 0.3728], ["N", 0.8333, 0.5, 0.3728], ["N", 0.0, 0.8333, 0.3728], ["N", 1.0, 0.3333, 0.3728], ["H", 0.3333, 1.0, 0.3505], ["H", 0.1667, 0.1667, 0.3505], ["H", 0.3333, 0.5, 0.3505], ["H", 0.5, 0.8333, 0.3505], ["H", 0.6667, 0.6667, 0.3505], ["H", 0.6667, 0.1667, 0.3505], ["H", 0.8333, 0.5, 0.3505], ["H", 0.0, 0.8333, 0.3505], ["H", 1.0, 0.3333, 0.3505], ["Ga", 0.0084, 0.5082, 0.0024], ["Ga", 0.1694, 0.8379, 0.0028], ["Ga", 0.0019, 0.0025, 0.9986], ["Ga", 0.1673, 0.3363, 0.9987], ["Ga", 0.3394, 0.6719, 0.9992], ["Ga", 0.3348, 0.1689, 0.998], ["Ga", 0.4993, 0.5041, 0.0007], ["Ga", 0.6697, 0.8367, 0.9996], ["Ga", 0.4989, 0.0024, 0.0004], ["Ga", 0.6664, 0.3386, 0.9989], ["Ga", 0.8327, 0.6692, 0.0005], ["Ga", 0.8358, 0.173, 0.9989], ["N", 0.1746, 0.6722, 0.0154], ["N", 0.3359, 0.0063, 0.0147], ["N", 0.1691, 0.1689, 0.0126], ["N", 0.3329, 0.5031, 0.0139], ["N", 0.5051, 0.8393, 0.0138], ["N", 0.4999, 0.3361, 0.0135], ["N", 0.6678, 0.6708, 0.015], ["N", 0.8347, 0.0057, 0.013], ["N", 0.6679, 0.1723, 0.0128], ["N", 0.8354, 0.5025, 0.013], ["N", 0.9998, 0.8342, 0.0145], ["N", 0.0004, 0.3368, 0.0146], ["Ga", 0.1685, 0.6674, 0.0575], ["Ga", 0.3341, 0.0017, 0.057], ["Ga", 0.1673, 0.167, 0.0558], ["Ga", 0.3328, 0.5003, 0.0564], ["Ga", 0.5008, 0.834, 0.0565], ["Ga", 0.4995, 0.3333, 0.0563], ["Ga", 0.6666, 0.6674, 0.057], ["Ga", 0.8335, 0.0008, 0.056], ["Ga", 0.6674, 0.1678, 0.0561], ["Ga", 0.8331, 0.5001, 0.0565], ["Ga", 0.9995, 0.8335, 0.0569], ["Ga", 0.0001, 0.3331, 0.0568], ["N", 0.0, 0.5, 0.0709], ["N", 0.1667, 0.8333, 0.0709], ["N", 0.0, 0.0, 0.0709], ["N", 0.1667, 0.3333, 0.0709], ["N", 0.3333, 0.6667, 0.0709], ["N", 0.3333, 0.1667, 0.0709], ["N", 0.5, 0.5, 0.0709], ["N", 0.6667, 0.8333, 0.0709], ["N", 0.5, 0.0, 0.0709], ["N", 0.6667, 0.3333, 0.0709], ["N", 0.8333, 0.6667, 0.0709], ["N", 0.8333, 0.1667, 0.0709], ["Ga", 0.0, 0.5, 0.1137], ["Ga", 0.1667, 0.8333, 0.1137], ["Ga", 0.0, 0.0, 0.1137], ["Ga", 0.1667, 0.3333, 0.1137], ["Ga", 0.3333, 0.6667, 0.1137], ["Ga", 0.3333, 0.1667, 0.1137], ["Ga", 0.5, 0.5, 0.1137], ["Ga", 0.6667, 0.8333, 0.1137], ["Ga", 0.5, 0.0, 0.1137], ["Ga", 0.6667, 0.3333, 0.1137], ["Ga", 0.8333, 0.6667, 0.1137], ["Ga", 0.8333, 0.1667, 0.1137], ["N", 0.1667, 0.6667, 0.1277], ["N", 0.3333, 1.0, 0.1277], ["N", 0.1667, 0.1667, 0.1277], ["N", 0.3333, 0.5, 0.1277], ["N", 0.5, 0.8333, 0.1277], ["N", 0.5, 0.3333, 0.1277], ["N", 0.6667, 0.6667, 0.1277], ["N", 0.8333, 1.0, 0.1277], ["N", 0.6667, 0.1667, 0.1277], ["N", 0.8333, 0.5, 0.1277], ["N", 0.0, 0.8333, 0.1277], ["N", 1.0, 0.3333, 0.1277], ["Ga", 0.1667, 0.6667, 0.1706], ["Ga", 0.3333, 1.0, 0.1706], ["Ga", 0.1667, 0.1667, 0.1706], ["Ga", 0.3333, 0.5, 0.1706], ["Ga", 0.5, 0.8333, 0.1706], ["Ga", 0.5, 0.3333, 0.1706], ["Ga", 0.6667, 0.6667, 0.1706], ["Ga", 0.8333, 1.0, 0.1706], ["Ga", 0.6667, 0.1667, 0.1706], ["Ga", 0.8333, 0.5, 0.1706], ["Ga", 0.0, 0.8333, 0.1706], ["Ga", 1.0, 0.3333, 0.1706], ["N", 0.0, 0.5, 0.1846], ["N", 0.1667, 0.8333, 0.1846], ["N", 0.0, 0.0, 0.1846], ["N", 0.1667, 0.3333, 0.1846], ["N", 0.3333, 0.6667, 0.1846], ["N", 0.3333, 0.1667, 0.1846], ["N", 0.5, 0.5, 0.1846], ["N", 0.6667, 0.8333, 0.1846], ["N", 0.5, 0.0, 0.1846], ["N", 0.6667, 0.3333, 0.1846], ["N", 0.8333, 0.6667, 0.1846], ["N", 0.8333, 0.1667, 0.1846], ["Ga", 0.0, 0.5, 0.2274], ["Ga", 0.1667, 0.8333, 0.2274], ["Ga", 0.0, 0.0, 0.2274], ["Ga", 0.1667, 0.3333, 0.2274], ["Ga", 0.3333, 0.6667, 0.2274], ["Ga", 0.3333, 0.1667, 0.2274], ["Ga", 0.5, 0.5, 0.2274], ["Ga", 0.6667, 0.8333, 0.2274], ["Ga", 0.5, 0.0, 0.2274], ["Ga", 0.6667, 0.3333, 0.2274], ["Ga", 0.8333, 0.6667, 0.2274], ["Ga", 0.8333, 0.1667, 0.2274], ["N", 0.1667, 0.6667, 0.2414], ["N", 0.3333, 1.0, 0.2414], ["N", 0.1667, 0.1667, 0.2414], ["N", 0.3333, 0.5, 0.2414], ["N", 0.5, 0.8333, 0.2414], ["N", 0.5, 0.3333, 0.2414], ["N", 0.6667, 0.6667, 0.2414], ["N", 0.8333, 1.0, 0.2414], ["N", 0.6667, 0.1667, 0.2414], ["N", 0.8333, 0.5, 0.2414], ["N", 0.0, 0.8333, 0.2414], ["N", 1.0, 0.3333, 0.2414], ["H", 0.3333, 1.0, 0.2638], ["H", 0.1667, 0.1667, 0.2638], ["H", 0.3333, 0.5, 0.2638], ["H", 0.5, 0.8333, 0.2638], ["H", 0.6667, 0.6667, 0.2638], ["H", 0.6667, 0.1667, 0.2638], ["H", 0.8333, 0.5, 0.2638], ["H", 0.0, 0.8333, 0.2638], ["H", 1.0, 0.3333, 0.2638], ["O", 0.1014, 0.9529, 0.812], ["O", 0.4689, 0.8064, 0.7059], ["O", 0.0786, 0.7961, 0.7556], ["O", 0.5119, 0.5251, 0.9609], ["Al", 0.8366, 0.8283, 0.9458], ["Al", 0.4427, 0.3695, 0.7883], ["Al", 0.6535, 0.5127, 0.9412], ["O", 0.6067, 0.9911, 0.7959], ["Al", 0.288, 0.0862, 0.8104], ["Al", 0.6464, 0.634, 0.6711], ["Al", 0.4192, 0.1505, 0.7413], ["O", 0.8623, 0.4784, 0.7113], ["Al", 0.6796, 0.1273, 0.6704], ["Al", 0.9457, 0.1235, 0.8689], ["Al", 0.6525, 0.8672, 0.7124], ["O", 0.9432, 0.5336, 0.8608], ["O", 0.0153, 0.5348, 0.7555], ["Al", 0.2682, 0.9305, 0.8772], ["O", 0.8387, 0.4337, 0.8045], ["O", 0.0211, 0.329, 0.7067], ["Al", 0.9289, 0.8459, 0.8312], ["O", 0.6616, 0.7179, 0.7056], ["O", 0.8446, 0.2113, 0.652], ["Al", 0.0772, 0.9284, 0.733], ["Al", 0.6889, 0.3603, 0.6971], ["Al", 0.3041, 0.3852, 0.7322], ["Nb", 0.7522, 0.4965, 0.8293], ["O", 0.3633, 0.4857, 0.7912], ["O", 0.3568, 0.1643, 0.9572], ["O", 0.5985, 0.6117, 0.9138], ["Al", 0.9566, 0.6449, 0.734], ["O", 0.9484, 0.1277, 0.787], ["O", 0.2693, 0.2423, 0.8074], ["Al", 0.8008, 0.1762, 0.9207], ["O", 0.0521, 0.5269, 0.9618], ["O", 0.712, 0.209, 0.7048], ["Al", 0.5264, 0.1821, 0.9404], ["O", 0.032, 0.6649, 0.9134], ["O", 0.0414, 0.0899, 0.709], ["O", 0.9579, 0.9736, 0.8595], ["Al", 0.3186, 0.7027, 0.7271], ["Al", 0.6903, 0.1239, 0.7384], ["O", 0.3727, 0.5784, 0.8652], ["O", 0.7433, 0.996, 0.7386], ["Al", 0.3548, 0.7004, 0.886], ["Al", 0.1654, 0.6656, 0.6695], ["O", 0.328, 0.8832, 0.9114], ["Al", 0.6328, 0.5806, 0.7327], ["O", 0.1053, 0.6701, 0.8119], ["O", 0.854, 0.214, 0.9586], ["O", 0.8972, 0.7167, 0.8026], ["O", 0.2479, 0.0564, 0.7307], ["O", 0.6417, 0.3494, 0.9573], ["Al", 0.4801, 0.2396, 0.868], ["O", 0.0858, 0.4045, 0.8036], ["O", 0.388, 0.7651, 0.7641], ["O", 0.9357, 0.9349, 0.7535], ["O", 0.3214, 0.1876, 0.6567], ["O", 0.4724, 0.4276, 0.7475], ["Al", 0.5063, 0.8397, 0.6673], ["Al", 0.9454, 0.3974, 0.7301], ["Al", 0.9027, 0.501, 0.8982], ["O", 0.1561, 0.2785, 0.7549], ["Nb", 0.2844, 0.3896, 0.8756], ["O", 0.6319, 0.4917, 0.697], ["O", 0.5093, 0.4771, 0.6535], ["O", 0.3303, 0.7159, 0.653], ["O", 0.7511, 0.5095, 0.9073], ["O", 0.8018, 0.6601, 0.96], ["O", 0.7908, 0.864, 0.8089], ["O", 0.1084, 0.7751, 0.6528], ["O", 0.3605, 0.0764, 0.8504], ["Al", 0.4449, 0.936, 0.7785], ["O", 0.2744, 0.3168, 0.9124], ["O", 0.1855, 0.0206, 0.9014], ["Al", 0.1858, 0.3345, 0.7949], ["O", 0.9176, 0.3618, 0.9138], ["O", 0.2772, 0.7728, 0.8624], ["O", 0.4059, 0.3427, 0.8594], ["O", 0.6497, 0.3438, 0.854], ["O", 0.1172, 0.2745, 0.6534], ["Al", 0.006, 0.3285, 0.6692], ["O", 0.5046, 0.2475, 0.7088], ["Al", 0.9867, 0.8187, 0.669], ["O", 0.3731, 0.699, 0.9589], ["Al", 0.1003, 0.6804, 0.8505], ["O", 0.3041, 0.9388, 0.7943], ["O", 0.1736, 0.6718, 0.707], ["O", 0.6749, 0.8214, 0.9578], ["Al", 0.0189, 0.9101, 0.888], ["O", 0.9915, 0.7931, 0.7059], ["O", 0.1049, 0.2751, 0.8609], ["Al", 0.7396, 0.6517, 0.8909], ["O", 0.2247, 0.5827, 0.9105], ["O", 0.3363, 0.5567, 0.735], ["O", 0.2967, 0.3182, 0.6976], ["O", 0.4311, 0.2048, 0.779], ["O", 0.7982, 0.6341, 0.7484], ["O", 0.6052, 0.4731, 0.8063], ["Al", 0.0193, 0.3652, 0.9463], ["O", 0.7888, 0.6747, 0.8537], ["Al", 0.1105, 0.815, 0.7932], ["Al", 0.8046, 0.762, 0.7752], ["Nb", 0.1784, 0.6942, 0.9368], ["O", 0.8185, 0.6989, 0.6538], ["O", 0.0819, 0.8262, 0.8633], ["O", 0.183, 0.8206, 0.9637], ["Nb", 0.9645, 0.1248, 0.7434], ["O", 0.5005, 0.0224, 0.9602], ["O", 0.0505, 0.496, 0.654], ["O", 0.8815, 0.099, 0.9036], ["O", 0.6564, 0.2982, 0.6583], ["O", 0.5893, 0.7477, 0.6505], ["Al", 0.4494, 0.3304, 0.6807], ["O", 0.868, 0.8095, 0.9083], ["O", 0.4568, 0.2113, 0.9065], ["Nb", 0.7825, 0.0296, 0.8082], ["O", 0.5144, 0.0557, 0.7479], ["O", 0.0413, 0.9912, 0.6558], ["O", 0.6869, 0.9725, 0.6814], ["Al", 0.4391, 0.6321, 0.7689], ["O", 0.8589, 0.2436, 0.7518], ["O", 0.6226, 0.1104, 0.9154], ["O", 0.6207, 0.7018, 0.7625], ["O", 0.981, 0.969, 0.9599], ["O", 0.5054, 0.7939, 0.9101], ["O", 0.1457, 0.3353, 0.9598], ["Al", 0.0144, 0.5023, 0.794], ["Al", 0.1613, 0.1649, 0.6765], ["Al", 0.496, 0.9345, 0.9266], ["O", 0.8151, 0.1082, 0.8438], ["Al", 0.2892, 0.1724, 0.9227], ["Al", 0.5159, 0.6776, 0.9399], ["O", 0.5204, 0.9993, 0.652]]}, "definitions": "The barrier for holes is the channel's valence edge less the insulator's, and that for electrons is the insulator's conduction edge less the channel's. By our own rule, the glass's valence edge passes over one filled level for every 20 anions, which in oxides usually puts it 0.2 to 0.7 eV under the highest, and with nitrogen can put it further. Its conduction edge passes over up to as many empty levels that are spread over fewer than ten atoms.", "run_times": ["r²SCAN and HSE06 on the channel's crystal (4 atoms): 11 s on 16 vCPUs (Intel Xeon).", "melt, quench and vibrations of the glass with PET-MAD, 6 runs (120 atoms): 2,654 to 5,078 s each on 4 vCPUs (AMD EPYC).", "r²SCAN relaxation of the glass in the DFT code, 6 runs (120 atoms): 116 to 517 s each on 16 vCPUs (AMD EPYC, Intel Xeon).", "levels of the glass in the DFT code, once with HSE06 and twice with dielectric-dependent PBE0, 6 runs (120 atoms): 138 to 268 s each on 16 vCPUs (AMD EPYC).", "melt and quench of the insulator on the channel with PET-MAD, 10 runs (302 atoms): 1,630 to 3,047 s each on 16 vCPUs (AMD EPYC).", "r²SCAN relaxation of the stack in the DFT code, 10 runs (392 atoms): 337 to 1,024 s each on 16 vCPUs (AMD EPYC, Intel Xeon)."]}